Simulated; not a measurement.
{"formula": "Hf3Zn3N", "space_group": "Fd-3m", "property": "dilute substitutional solute", "of": {"solute": "Cu"}, "method": {"name": "r²SCAN supercell, relaxed in a fixed cell and corrected for its strain", "program": "dft", "known_error": "In pure non-magnetic metals, plain r²SCAN missed 22 measured heats of solution by 0.13 eV on average and up to 0.5, 32 changes of volume by 0.6 Å³ and up to 3.8, with transition metals' the worst, and 18 bindings with a vacancy by 0.07 eV and up to 0.2, and all three heats at saturation were 0.3 to 0.7 eV too high; no compound was checked."}, "notes": ["One atom of Cu took the place of one of Zn or Hf or N in a supercell of 56 atoms that repeats every 8.4 Å, and the atoms were relaxed in the fixed cell. Each of four unlike sites was calculated.", "An element's sites are numbered in the order in which the structure lists them.", "The values leave out spin–orbit coupling."], "caution": "Some of these results are doubtful; see the notes after them.", "values": {"replaces": "Zn", "site": ["Zn", "16c", 0, 0, 0], "heat_of_solution_from_its_element_eV": -0.21, "chemical_potential_of_the_replaced_atom_for_that_heat_from_its_element_eV": -0.34, "heat_of_solution_at_saturation_eV": -0.08, "change_of_volume_Å3_per_solute_atom": -2.1}, "structure": {"origin_choice": 2, "cell": {"a": 11.941}, "sites": [["Hf", "48f", 0.4385, 0.125, 0.125], ["Zn", "16c", 0, 0, 0], ["Zn", "32e", 0.2065, 0.2065, 0.2065], ["N", "16d", 0.5, 0.5, 0.5]], "relaxed_in": "r²SCAN", "starting_structure": "a calculated one from the Materials Project"}, "ground_state": {"method": "r²SCAN", "program": "dft", "energy_above_hull_meV_per_atom": 0, "magnetic_order": "none"}, "notes_on_the_results": {"notes": ["Its heat of solution on Zn1 is −0.21 eV, counted from fcc Cu (space group Fm-3m), so dissolving it gives off heat. That is for the growth of the host that favours the solute most, with a chemical potential, counted from the element at 0 K, of −0.34 eV for Zn, in equilibrium with solid Hf₃ZnN from the Materials Project. The heat would be −0.18 eV on Zn2, 1.48 eV on Hf and 2.07 eV on N, in the growth that favours each. So those differences needn't be site preferences. The Cu prefers the site of Zn1 to that of N by 2.25 eV where the host is grown poorest in Zn, the site of Zn1 to that of Hf by 1.44 eV where it is poorest in Hf, and the site of Zn1 to that of Hf by 2.24 eV where it is poorest in N. At saturation the heat on Zn1 is −0.08 eV, with chemical potentials, counted from the elements at 0 K, of −0.11 eV for Cu and −0.31 eV for Zn, in equilibrium with solid Hf₂Cu₇ (structure by analogy), solid Hf₃CuN from Alexandria and solid Hf₄CuN₂ from Alexandria. That heat depends on how stable solid Hf₂Cu₇, solid Hf₃CuN and solid Hf₄CuN₂ really are, for which only a predicted structure was used. With little or no cost even then, it may dissolve far beyond the dilute limit, or form a compound that isn't listed.", "With the Cu on Zn1, relaxing moves the nearest atoms: 6 Zn by 0.04 Å inwards; 6 Hf by 0.02 Å inwards. The Cu stays on the site, and as nearest neighbours has 6 Zn at 2.54 Å and 6 Hf at 3.07 Å. By the cell's stress and the host's bulk modulus, each atom of Cu would shrink the crystal by 2.1 Å³, or 14% of a mean atom's volume. The Cu has next to no moment.", "On Zn2 the Cu would change the volume by −1.8 Å³, and has 6 Zn at 2.57 to 2.77 Å and 6 Hf at 2.81 to 3.06 Å. On Hf it would change the volume by −4.4 Å³, and has 2 N at 2.39 Å and 2 Zn at 2.81 to 2.87 Å. On N it would change the volume by +15.1 Å³, and has 6 Hf at 2.35 to 2.63 Å.", "No site between the atoms was calculated. Each cell was relaxed again after the Cu had been pushed 0.3 Å off its place, so that no symmetry could hold it. That lowered the cell's energy by 0.09 eV for the lone Cu on N, and the results above are for that form. A lower form may still have been missed. Zero-point motion and the entropy of vibrations are left out."]}, "run_times": {"this_property": ["Choice of a supercell: 2 s on 16 vCPUs (AMD EPYC).", "r²SCAN single point, 13 runs: from 18 s (28 atoms, 400 k-points) to 8.0 min (56 atoms, 200 k-points) on 16 vCPUs (AMD EPYC), summing to 31 min.", "r²SCAN relaxation in a fixed cell, 13 runs (56 atoms, 25 k-points): from 25 s (4 steps) to 2.1 min (6 steps) on 16 vCPUs (AMD EPYC), summing to 15 min.", "Together these used 12 vCPU-hours.", "Its runs, timed or not, include those on the perfect crystal, but not any shared ones behind its elements' energies and its competing phases."]}}